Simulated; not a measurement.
{"formula": "MoCoNi2", "space_group": "I-4m2", "property": "magnetic ground state among collinear orders", "method": {"name": "r²SCAN", "program": "dft", "known_error": "On metals of V to Ni other than oxides and halides in our tests, it told rightly whether a magnet has a net moment or is an antiferromagnet in 82 of 96, made strong magnets' net moments 14% too large on average, and gave moments to 13 of 22 that have no magnetic order. Its competing phases and elements may have used any of our builds. Put on one zero, their energies agreed within 0.13 meV per atom in nine of ten, but about one magnetic run in fifty ended in another state."}, "notes": ["The moments are spins alone, and a site's is that within a sphere whose radius is about 0.4 of its atom's shortest bond.", "A label such as Ni2 counts that element's sites, in the structure's order.", "r²SCAN puts the magnetic metals Cr, Fe and Co too low in energy beside many of their compounds, so one that has been made can seem unstable, most of all where that element is among its competing phases.", "Plain r²SCAN's moments in the antiferromagnetic metals that we tested were about right where the measured ones are large, but 1 to 2 μB too high where those are about 2 μB or less. Plain r²SCAN also gives moments, small or large, to many metals that have no magnetic order."], "caution": "Some of these results are doubtful; see the notes after them.", "values": {"magnetic_order": "antiferromagnetic", "kind_of_order_is_decided_in_this_method": true, "net_moment_μB_per_formula_unit": 0.0, "site_moments_μB": {"Co": [1.35, -1.35], "Ni2": [0.18, -0.18]}, "list_of_orders": [{"order": "the ground state's order (spins opposed in none of the Co–Co pairs at 3.59 Å, all at 4.39 Å and none at 7.17 Å)", "energy_meV_per_magnetic_atom": -46}, {"order": "spins opposed in half of the Co–Co pairs at 3.59 Å, 3/4 at 4.39 Å and none at 7.17 Å", "energy_meV_per_magnetic_atom": -34}, {"order": "spins opposed in half of the Co–Co pairs at 3.59 Å, half at 4.39 Å and all at 7.17 Å", "energy_meV_per_magnetic_atom": -29}, {"order": "spins opposed in all of the Co–Co pairs at 3.59 Å, half at 4.39 Å and all at 7.17 Å", "energy_meV_per_magnetic_atom": -23}, {"order": "parallel spins (1.1 μB on Co)", "energy_meV_per_magnetic_atom": 0}]}, "structure": {"cell": {"a": 3.605, "c": 7.152}, "sites": [["Mo", "2a", 0, 0, 0], ["Co", "2c", 0, 0.5, 0.25], ["Ni", "2b", 0, 0, 0.5], ["Ni", "2d", 0, 0.5, 0.75]], "relaxed_in": "r²SCAN", "starting_structure": "a calculated one from the Alexandria database"}, "ground_state": {"method": "r²SCAN", "program": "dft", "energy_above_hull_meV_per_atom": 71}, "notes_on_the_results": {"notes": ["By their coarse meshes of k-points, the list's energies can be several meV off.", "Spins are parallel out to 3.60 Å, and opposed in all of the Co–Co pairs at 4.39 Å and in none at 5.10 Å. The spins form alternating (001) layers, 3.6 Å apart.", "This is the lowest state found from eight collinear starts. The list's distances and energies, per Co, are from rougher runs with fewer k-points, on the structure relaxed from parallel spins. With the two compared states relaxed and with the full k-points, this state lies 47 meV per Co below parallel spins. The list leaves out further states, from −16.4 up."]}}